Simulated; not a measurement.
{"formula": "BaMgIn11", "space_group": "C2/m", "property": "electric field gradients and quadrupole couplings", "method": {"name": "r²SCAN", "program": "dft", "known_error": "In our tests on 74 crystals, 83 quadrupole couplings of various elements lay typically 10% from the measured ones, and within 25% four times in five, though small ones can be far off."}, "notes": ["The gradients are for atoms at rest. Vzz is the tensor's principal value of largest size. A coupling is the size of eQVzz/h, for the isotope's tabulated quadrupole moment Q (Stone, IAEA, INDC(NDS)-0833, 2021). A site's number counts its element's sites in the structure's order.", "Spin–orbit coupling is left out, which can move the gradients at and beside In. In our tests it moved some heavy elements' by next to nothing, and Bi's in Bi₂Se₃ by over half."], "caution": "Some of these results are doubtful; see the notes after them.", "structure": {"cell": {"a": 6.058, "b": 14.241, "c": 8.768, "beta": 108.4}, "sites": [["Ba", "2a", 0, 0, 0], ["Mg", "2d", 0, 0.5, 0.5], ["In", "2c", 0, 0, 0.5], ["In", "4e", 0.25, 0.25, 0], ["In", "8j", 0.1147, 0.3904, 0.2275], ["In", "8j", 0.1964, 0.1777, 0.3605]], "relaxed_in": "r²SCAN", "starting_structure": "a calculated one from the Alexandria database"}, "values": {"sites": {"Ba": {"Vzz_1e21_V_per_m2": 3.13, "asymmetry": 0.73, "isotope": "137Ba", "quadrupole_coupling_size_MHz": 17.8, "highest_NQR_line_MHz": 9.68}, "Mg": {"Vzz_1e21_V_per_m2": 0.61, "asymmetry": 0.36, "isotope": "25Mg", "quadrupole_coupling_size_MHz": 2.93, "highest_NQR_line_MHz": 0.858}, "In1": {"Vzz_1e21_V_per_m2": -5.81, "asymmetry": 0.56, "Vzz_axis": "towards a neighbouring Mg", "isotope": "115In", "quadrupole_coupling_size_MHz": 108, "highest_NQR_line_MHz": 17.6}, "In2": {"Vzz_1e21_V_per_m2": 6.78, "asymmetry": 0.33, "Vzz_axis": "at 79° to its shortest bond (to In)", "isotope": "115In", "quadrupole_coupling_size_MHz": 127, "highest_NQR_line_MHz": 20.9}, "In3": {"Vzz_1e21_V_per_m2": 4.85, "asymmetry": 0.82, "Vzz_axis": "at 70° to its shortest bond (to Mg)", "isotope": "115In", "quadrupole_coupling_size_MHz": 90.5, "highest_NQR_line_MHz": 14.2}, "In4": {"Vzz_1e21_V_per_m2": -7.69, "asymmetry": 0.39, "Vzz_axis": "at 41° to its shortest bond (to In)", "isotope": "115In", "quadrupole_coupling_size_MHz": 144, "highest_NQR_line_MHz": 23.6}}}, "ground_state": {"method": "r²SCAN", "program": "dft", "energy_above_hull_meV_per_atom": 53, "magnetic_order": "none"}, "notes_on_the_results": {"notes": ["At In1, a coarser mesh of k-points changes the gradient by 6%.", "By Löwdin's projections, In1's p orbital along the axis of Vzz holds 0.82 electrons, and the two across it 0.66 each on average; In2's p orbital along the axis of Vzz holds 0.55 electrons, and the two across it 0.65 each on average; In4's p orbital along the axis of Vzz holds 0.70 electrons, and the two across it 0.54 each on average. These counts move charge from anions to cations, so they compare only between sites with like neighbours, and to about 0.03 electron. In our tests an imbalance of under 0.2 electron followed the gradient poorly.", "At Ba and Mg, a coarser mesh of k-points may change the gradient by up to a quarter, or by 0.04 × 10²¹ V/m² where it is small.", "Where the asymmetry is near 1, Vzz's sign and axis say little."]}, "run_times": {"this_property": ["r²SCAN single point with electric field gradients, 2 runs (13 atoms): 18 s (300 k-points) and 31 s (640 k-points) on 16 vCPUs (AMD EPYC).", "r²SCAN single point (13 atoms, 300 k-points): 25 s on 16 vCPUs (AMD EPYC).", "Together these used 20 vCPU-minutes."]}}